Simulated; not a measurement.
{"material": "amorphous Al₀.₇Y₀.₃O₀.₉₁N₀.₃₉ on 4H-SiC", "family": "amorphous insulators on GaN and silicon carbide", "design": {"channel": "4H-SiC", "host": "Al", "guest": "Y", "share": 0.3, "nitrogen": 0.3}, "what": "one periodic stack of amorphous Al₀.₇Y₀.₃O₀.₉₁N₀.₃₉ and 4H-SiC(0001), with two interfaces", "formula": "Al35Y15C120H24N22O54Si120", "method": "Quenched from the melt with the learned potential PET-MAD, and partly relaxed in r²SCAN with the channel's inner planes held. The barriers use this stack's line-up, HSE06 edges for the channel, and dielectric-dependent PBE0 edges for the vibrating glass. The channel is two mirrored halves, whose backs are capped with hydrogen and face each other across a gap.", "check_against_measurements": {"summary": "Barriers for holes were compared with 18 photoemission values from three groups, mostly of simple oxides on GaN. A change of insulator within one group's values was 0.63 eV off, against 1.03 eV for predicting no change, but among the metal oxides alone it was hardly better than predicting no change. Barriers for electrons failed the same check (1.6 eV off, no better than no change), and oxynitrides, the interface's own dipole and the other properties are unchecked.", "properties": {"barrier for holes": {"bar": "missed, with an error in a change of 0.63 eV, where 0.5 was allowed and predicting no change gives 1.03", "least_change_taken_as_resolved": "0.65 eV"}}, "failed": {"barrier for electrons": "an error in a change of 1.63 eV, against a bar of 0.50 and 1.60 for predicting no change"}}, "known_limit": "Against 12 measured cases on GaN and SiC, ten of this method's conduction edges were within about 0.8 eV, as often high as low. MgO's was about 3 eV too low, and that of an oxide of Al and Ti 1.5 eV too high. So a change in the barrier for electrons between insulators was no better than predicting none.", "caveats": ["By our own rule, a cell is partly crystallised if its cations' strongest Bragg peak is over half a perfect crystal's. Glassy ones have 0.15 to 0.4 of it, and some lie between.", "The hybrid's gaps of these glasses can miss those of real films by about 2 eV either way. Silica's is 9.9 eV against a measured 8.9 (Afanas'ev and Stesmans, 2000), and MgO's barriers on GaN are 2.3 eV for holes and 0.1 for electrons, against a measured 1.2 and 2.8 (Supardan and colleagues, 2019)."], "against_photoemission": "This very pair wasn't compared. In the check's Al₂O₃ on 4H-SiC, the insulator's conduction edge over the channel's valence edge is 0.82 eV below one group's measured value, and the barrier for holes is 0.71 eV above one group's measured value. Nitrogen moves the valence edge, and this design may miss by another amount.", "quench_ps": 13.8, "partly_crystallised": false, "strongest_bragg_peak_of_the_cations": 0.2, "barriers_ev": {"electrons": 0.468, "holes": 1.399}, "r2scan_gap_at_one_k_point_ev": 1.597, "largest_force_left_ev_angstrom": 0.049, "structure_from_learned_potential": {"lattice_angstrom": [[9.228, 5.328, 0.0], [-9.228, 5.328, 0.0], [0.0, 0.0, 45.627]], "sites_fractional": [["Si", 0.9982, 0.5008, 0.6024], ["Si", 0.1692, 0.8389, 0.5986], ["Si", 0.004, 0.0042, 0.5979], ["Si", 0.1643, 0.3333, 0.6012], ["Si", 0.3355, 0.6735, 0.6042], ["Si", 0.3381, 0.1729, 0.6014], ["Si", 0.4988, 0.5068, 0.6003], ["Si", 0.675, 0.8388, 0.6008], ["Si", 0.5041, 0.0047, 0.6043], ["Si", 0.6664, 0.3359, 0.5999], ["Si", 0.8313, 0.6666, 0.599], ["Si", 0.8364, 0.1699, 0.6014], ["C", 0.1679, 0.669, 0.5881], ["C", 0.3379, 0.0043, 0.5871], ["C", 0.1704, 0.17, 0.5864], ["C", 0.331, 0.5046, 0.5878], ["C", 0.5039, 0.837, 0.5895], ["C", 0.5018, 0.3393, 0.5871], ["C", 0.6673, 0.6705, 0.5862], ["C", 0.837, 0.0043, 0.5861], ["C", 0.6679, 0.169, 0.5879], ["C", 0.8334, 0.5007, 0.5866], ["C", 0.9997, 0.8345, 0.5861], ["C", 0.9997, 0.3364, 0.5873], ["Si", 0.1673, 0.6665, 0.5461], ["Si", 0.3349, 0.0009, 0.5458], ["Si", 0.1677, 0.1675, 0.5453], ["Si", 0.3326, 0.5013, 0.5461], ["Si", 0.5001, 0.8338, 0.5467], ["Si", 0.5, 0.3342, 0.5456], ["Si", 0.6664, 0.6672, 0.5451], ["Si", 0.8337, 0.0008, 0.545], ["Si", 0.6665, 0.1667, 0.546], ["Si", 0.8333, 0.4995, 0.5453], ["Si", 0.9999, 0.8334, 0.5448], ["Si", 0.9998, 0.3341, 0.5459], ["C", 0.1667, 0.5, 0.5318], ["C", 0.3333, 0.8333, 0.5318], ["C", 0.1667, 1.0, 0.5318], ["C", 0.3333, 0.3333, 0.5318], ["C", 0.5, 0.6667, 0.5318], ["C", 0.5, 0.1667, 0.5318], ["C", 0.6667, 0.5, 0.5318], ["C", 0.8333, 0.8333, 0.5318], ["C", 0.6667, 1.0, 0.5318], ["C", 0.8333, 0.3333, 0.5318], ["C", 0.0, 0.6667, 0.5318], ["C", 0.0, 0.1667, 0.5318], ["Si", 0.1667, 0.5, 0.4902], ["Si", 0.3333, 0.8333, 0.4902], ["Si", 0.1667, 1.0, 0.4902], ["Si", 0.3333, 0.3333, 0.4902], ["Si", 0.5, 0.6667, 0.4902], ["Si", 0.5, 0.1667, 0.4902], ["Si", 0.6667, 0.5, 0.4902], ["Si", 0.8333, 0.8333, 0.4902], ["Si", 0.6667, 1.0, 0.4902], ["Si", 0.8333, 0.3333, 0.4902], ["Si", 0.0, 0.6667, 0.4902], ["Si", 0.0, 0.1667, 0.4902], ["C", 0.1667, 0.6667, 0.4764], ["C", 0.3333, 0.0, 0.4764], ["C", 0.1667, 0.1667, 0.4764], ["C", 0.3333, 0.5, 0.4764], ["C", 0.5, 0.8333, 0.4764], ["C", 0.5, 0.3333, 0.4764], ["C", 0.6667, 0.6667, 0.4764], ["C", 0.8333, 0.0, 0.4764], ["C", 0.6667, 0.1667, 0.4764], ["C", 0.8333, 0.5, 0.4764], ["C", 0.0, 0.8333, 0.4764], ["C", 0.0, 0.3333, 0.4764], ["Si", 0.1667, 0.6667, 0.4351], ["Si", 0.3333, 0.0, 0.4351], ["Si", 0.1667, 0.1667, 0.4351], ["Si", 0.3333, 0.5, 0.4351], ["Si", 0.5, 0.8333, 0.4351], ["Si", 0.5, 0.3333, 0.4351], ["Si", 0.6667, 0.6667, 0.4351], ["Si", 0.8333, 0.0, 0.4351], ["Si", 0.6667, 0.1667, 0.4351], ["Si", 0.8333, 0.5, 0.4351], ["Si", 0.0, 0.8333, 0.4351], ["Si", 0.0, 0.3333, 0.4351], ["C", 1.0, 0.5, 0.4214], ["C", 0.1667, 0.8333, 0.4214], ["C", 0.0, 0.0, 0.4214], ["C", 0.1667, 0.3333, 0.4214], ["C", 0.3333, 0.6667, 0.4214], ["C", 0.3333, 0.1667, 0.4214], ["C", 0.5, 0.5, 0.4214], ["C", 0.6667, 0.8333, 0.4214], ["C", 0.5, 1.0, 0.4214], ["C", 0.6667, 0.3333, 0.4214], ["C", 0.8333, 0.6667, 0.4214], ["C", 0.8333, 0.1667, 0.4214], ["Si", 1.0, 0.5, 0.3799], ["Si", 0.1667, 0.8333, 0.3799], ["Si", 0.0, 0.0, 0.3799], ["Si", 0.1667, 0.3333, 0.3799], ["Si", 0.3333, 0.6667, 0.3799], ["Si", 0.3333, 0.1667, 0.3799], ["Si", 0.5, 0.5, 0.3799], ["Si", 0.6667, 0.8333, 0.3799], ["Si", 0.5, 1.0, 0.3799], ["Si", 0.6667, 0.3333, 0.3799], ["Si", 0.8333, 0.6667, 0.3799], ["Si", 0.8333, 0.1667, 0.3799], ["C", 0.1667, 0.6667, 0.3661], ["C", 0.3333, 0.0, 0.3661], ["C", 0.1667, 0.1667, 0.3661], ["C", 0.3333, 0.5, 0.3661], ["C", 0.5, 0.8333, 0.3661], ["C", 0.5, 0.3333, 0.3661], ["C", 0.6667, 0.6667, 0.3661], ["C", 0.8333, 0.0, 0.3661], ["C", 0.6667, 0.1667, 0.3661], ["C", 0.8333, 0.5, 0.3661], ["C", 0.0, 0.8333, 0.3661], ["C", 0.0, 0.3333, 0.3661], ["H", 0.1667, 0.6667, 0.3426], ["H", 0.3333, 0.0, 0.3426], ["H", 0.1667, 0.1667, 0.3426], ["H", 0.3333, 0.5, 0.3426], ["H", 0.5, 0.8333, 0.3426], ["H", 0.5, 0.3333, 0.3426], ["H", 0.6667, 0.6667, 0.3426], ["H", 0.8333, 0.0, 0.3426], ["H", 0.6667, 0.1667, 0.3426], ["H", 0.8333, 0.5, 0.3426], ["H", 0.0, 0.8333, 0.3426], ["H", 0.0, 0.3333, 0.3426], ["Si", 0.0004, 0.5054, 0.9996], ["Si", 0.1615, 0.8321, 0.0011], ["Si", 0.9992, 0.0035, 0.9984], ["Si", 0.1695, 0.3372, 0.9998], ["Si", 0.3348, 0.6707, 0.0007], ["Si", 0.3333, 0.1684, 0.0078], ["Si", 0.497, 0.5051, 0.9988], ["Si", 0.6655, 0.8352, 0.9994], ["Si", 0.5013, 0.0017, 0.9995], ["Si", 0.6694, 0.3314, 0.9978], ["Si", 0.836, 0.672, 0.9985], ["Si", 0.8303, 0.165, 0.9987], ["C", 0.1677, 0.6697, 0.0144], ["C", 0.3326, 0.0002, 0.0138], ["C", 0.1663, 0.169, 0.014], ["C", 0.3327, 0.5024, 0.0143], ["C", 0.5008, 0.8363, 0.0142], ["C", 0.5019, 0.3372, 0.0119], ["C", 0.6663, 0.6678, 0.0127], ["C", 0.8329, 0.001, 0.0133], ["C", 0.6665, 0.1673, 0.0138], ["C", 0.8311, 0.5018, 0.0128], ["C", 0.9991, 0.8369, 0.0139], ["C", 0.9995, 0.334, 0.0122], ["Si", 0.1666, 0.6668, 0.0554], ["Si", 0.3333, 0.9993, 0.056], ["Si", 0.1656, 0.1668, 0.056], ["Si", 0.3333, 0.5009, 0.0553], ["Si", 0.5008, 0.8341, 0.0552], ["Si", 0.5016, 0.3351, 0.0553], ["Si", 0.6668, 0.6672, 0.0545], ["Si", 0.8328, 0.9998, 0.0547], ["Si", 0.6674, 0.1668, 0.0549], ["Si", 0.8328, 0.5002, 0.0544], ["Si", 0.9989, 0.8333, 0.055], ["Si", 0.9996, 0.3335, 0.0544], ["C", 0.1667, 0.5, 0.0689], ["C", 0.3333, 0.8333, 0.0689], ["C", 0.1667, 1.0, 0.0689], ["C", 0.3333, 0.3333, 0.0689], ["C", 0.5, 0.6667, 0.0689], ["C", 0.5, 0.1667, 0.0689], ["C", 0.6667, 0.5, 0.0689], ["C", 0.8333, 0.8333, 0.0689], ["C", 0.6667, 1.0, 0.0689], ["C", 0.8333, 0.3333, 0.0689], ["C", 0.0, 0.6667, 0.0689], ["C", 0.0, 0.1667, 0.0689], ["Si", 0.1667, 0.5, 0.1104], ["Si", 0.3333, 0.8333, 0.1104], ["Si", 0.1667, 1.0, 0.1104], ["Si", 0.3333, 0.3333, 0.1104], ["Si", 0.5, 0.6667, 0.1104], ["Si", 0.5, 0.1667, 0.1104], ["Si", 0.6667, 0.5, 0.1104], ["Si", 0.8333, 0.8333, 0.1104], ["Si", 0.6667, 1.0, 0.1104], ["Si", 0.8333, 0.3333, 0.1104], ["Si", 0.0, 0.6667, 0.1104], ["Si", 0.0, 0.1667, 0.1104], ["C", 0.1667, 0.6667, 0.1242], ["C", 0.3333, 0.0, 0.1242], ["C", 0.1667, 0.1667, 0.1242], ["C", 0.3333, 0.5, 0.1242], ["C", 0.5, 0.8333, 0.1242], ["C", 0.5, 0.3333, 0.1242], ["C", 0.6667, 0.6667, 0.1242], ["C", 0.8333, 0.0, 0.1242], ["C", 0.6667, 0.1667, 0.1242], ["C", 0.8333, 0.5, 0.1242], ["C", 0.0, 0.8333, 0.1242], ["C", 0.0, 0.3333, 0.1242], ["Si", 0.1667, 0.6667, 0.1656], ["Si", 0.3333, 0.0, 0.1656], ["Si", 0.1667, 0.1667, 0.1656], ["Si", 0.3333, 0.5, 0.1656], ["Si", 0.5, 0.8333, 0.1656], ["Si", 0.5, 0.3333, 0.1656], ["Si", 0.6667, 0.6667, 0.1656], ["Si", 0.8333, 0.0, 0.1656], ["Si", 0.6667, 0.1667, 0.1656], ["Si", 0.8333, 0.5, 0.1656], ["Si", 0.0, 0.8333, 0.1656], ["Si", 0.0, 0.3333, 0.1656], ["C", 1.0, 0.5, 0.1792], ["C", 0.1667, 0.8333, 0.1792], ["C", 0.0, 0.0, 0.1792], ["C", 0.1667, 0.3333, 0.1792], ["C", 0.3333, 0.6667, 0.1792], ["C", 0.3333, 0.1667, 0.1792], ["C", 0.5, 0.5, 0.1792], ["C", 0.6667, 0.8333, 0.1792], ["C", 0.5, 1.0, 0.1792], ["C", 0.6667, 0.3333, 0.1792], ["C", 0.8333, 0.6667, 0.1792], ["C", 0.8333, 0.1667, 0.1792], ["Si", 1.0, 0.5, 0.2207], ["Si", 0.1667, 0.8333, 0.2207], ["Si", 0.0, 0.0, 0.2207], ["Si", 0.1667, 0.3333, 0.2207], ["Si", 0.3333, 0.6667, 0.2207], ["Si", 0.3333, 0.1667, 0.2207], ["Si", 0.5, 0.5, 0.2207], ["Si", 0.6667, 0.8333, 0.2207], ["Si", 0.5, 1.0, 0.2207], ["Si", 0.6667, 0.3333, 0.2207], ["Si", 0.8333, 0.6667, 0.2207], ["Si", 0.8333, 0.1667, 0.2207], ["C", 0.1667, 0.6667, 0.2346], ["C", 0.3333, 0.0, 0.2346], ["C", 0.1667, 0.1667, 0.2346], ["C", 0.3333, 0.5, 0.2346], ["C", 0.5, 0.8333, 0.2346], ["C", 0.5, 0.3333, 0.2346], ["C", 0.6667, 0.6667, 0.2346], ["C", 0.8333, 0.0, 0.2346], ["C", 0.6667, 0.1667, 0.2346], ["C", 0.8333, 0.5, 0.2346], ["C", 0.0, 0.8333, 0.2346], ["C", 0.0, 0.3333, 0.2346], ["H", 0.1667, 0.6667, 0.258], ["H", 0.3333, 0.0, 0.258], ["H", 0.1667, 0.1667, 0.258], ["H", 0.3333, 0.5, 0.258], ["H", 0.5, 0.8333, 0.258], ["H", 0.5, 0.3333, 0.258], ["H", 0.6667, 0.6667, 0.258], ["H", 0.8333, 0.0, 0.258], ["H", 0.6667, 0.1667, 0.258], ["H", 0.8333, 0.5, 0.258], ["H", 0.0, 0.8333, 0.258], ["H", 0.0, 0.3333, 0.258], ["N", 0.8669, 0.8685, 0.9146], ["Al", 0.6531, 0.0478, 0.8842], ["Y", 0.6602, 0.6534, 0.6682], ["O", 0.0513, 0.926, 0.7968], ["Al", 0.552, 0.4271, 0.8671], ["O", 0.2968, 0.3587, 0.9161], ["N", 0.7283, 0.6551, 0.8049], ["Y", 0.1034, 0.7566, 0.7761], ["O", 0.5221, 0.215, 0.6951], ["N", 0.9895, 0.5146, 0.6401], ["N", 0.2255, 0.0457, 0.9262], ["O", 0.1786, 0.9084, 0.7401], ["O", 0.877, 0.9973, 0.6898], ["Al", 0.0317, 0.3477, 0.9025], ["Al", 0.3553, 0.8773, 0.8321], ["Y", 0.1424, 0.1608, 0.8076], ["Al", 0.8205, 0.502, 0.6533], ["O", 0.5173, 0.7095, 0.7781], ["Al", 0.8757, 0.8934, 0.8759], ["Y", 0.8008, 0.1121, 0.772], ["N", 0.3485, 0.6981, 0.8303], ["Al", 0.857, 0.081, 0.8387], ["O", 0.365, 0.8609, 0.9146], ["O", 0.349, 0.673, 0.9649], ["O", 0.898, 0.3291, 0.7503], ["O", 0.8438, 0.154, 0.6367], ["O", 0.0377, 0.7257, 0.913], ["Al", 0.3137, 0.9472, 0.9431], ["O", 0.381, 0.2156, 0.7947], ["N", 0.2904, 0.2658, 0.7351], ["Al", 0.4613, 0.1122, 0.785], ["Al", 0.8534, 0.019, 0.9368], ["Al", 0.2223, 0.8802, 0.7046], ["O", 0.8501, 0.6954, 0.9628], ["O", 0.497, 0.526, 0.6358], ["O", 0.8095, 0.1476, 0.9626], ["N", 0.5108, 0.0171, 0.6421], ["N", 0.8976, 0.7511, 0.8534], ["N", 0.3256, 0.6876, 0.6436], ["Al", 0.8085, 0.574, 0.8315], ["Al", 0.7208, 0.9006, 0.7117], ["Al", 0.4716, 0.3431, 0.7159], ["N", 0.688, 0.3918, 0.8502], ["O", 0.7872, 0.1798, 0.858], ["O", 0.5135, 0.0245, 0.8513], ["Al", 0.5054, 0.181, 0.6556], ["Y", 0.088, 0.0436, 0.7283], ["Al", 0.3366, 0.6124, 0.7918], ["Y", 0.3866, 0.7105, 0.7287], ["N", 0.7878, 0.5402, 0.6903], ["O", 0.5415, 0.1633, 0.7509], ["N", 0.9125, 0.6075, 0.7477], ["Y", 0.3002, 0.6759, 0.8849], ["N", 0.8921, 0.3937, 0.909], ["O", 0.4865, 0.5129, 0.9631], ["O", 0.1485, 0.3859, 0.8689], ["Al", 0.0171, 0.5572, 0.9284], ["Y", 0.7626, 0.4142, 0.7728], ["O", 0.1934, 0.339, 0.9642], ["O", 0.1603, 0.8447, 0.6355], ["Al", 0.0497, 0.7408, 0.8729], ["O", 0.6654, 0.3094, 0.9627], ["O", 0.2306, 0.8736, 0.8597], ["O", 0.9294, 0.5412, 0.8096], ["O", 0.4681, 0.6732, 0.9183], ["Al", 0.5041, 0.837, 0.9405], ["O", 0.6758, 0.9907, 0.9198], ["Al", 0.1735, 0.0127, 0.6503], ["Y", 0.3008, 0.4675, 0.6667], ["Al", 0.4637, 0.8602, 0.6657], ["Al", 0.3035, 0.3778, 0.878], ["O", 0.6577, 0.8359, 0.9631], ["N", 0.0062, 0.0215, 0.9616], ["O", 0.3713, 0.2674, 0.8647], ["N", 0.2168, 0.624, 0.7646], ["O", 0.479, 0.4766, 0.6922], ["O", 0.6722, 0.0189, 0.7297], ["Al", 0.397, 0.3522, 0.7697], ["Al", 0.7743, 0.6143, 0.7255], ["O", 0.2073, 0.5055, 0.708], ["Y", 0.977, 0.5132, 0.713], ["O", 0.1709, 0.521, 0.9201], ["O", 0.6482, 0.1853, 0.8013], ["O", 0.0105, 0.0032, 0.6353], ["O", 0.1571, 0.3222, 0.6363], ["Al", 0.5409, 0.0789, 0.7182], ["N", 0.5934, 0.1713, 0.903], ["N", 0.282, 0.4136, 0.7915], ["O", 0.1238, 0.7079, 0.6888], ["O", 0.1585, 0.8371, 0.9651], ["O", 0.7855, 0.9414, 0.8099], ["O", 0.0073, 0.5266, 0.9653], ["O", 0.6645, 0.3395, 0.6374], ["O", 0.6442, 0.4758, 0.9013], ["Al", 0.3259, 0.5115, 0.9416], ["O", 0.1639, 0.9898, 0.6873], ["O", 0.3466, 0.9363, 0.7972], ["O", 0.7142, 0.9151, 0.8648], ["N", 0.341, 0.1688, 0.6388], ["O", 0.47, 0.5381, 0.8633], ["O", 0.567, 0.7941, 0.6875], ["O", 0.0764, 0.5951, 0.8652], ["Al", 0.0183, 0.8693, 0.9379], ["Y", 0.6711, 0.6527, 0.9308], ["Al", 0.6574, 0.211, 0.8393], ["Al", 0.862, 0.0164, 0.6522], ["Al", 0.6574, 0.1586, 0.9421], ["Y", 0.0754, 0.4657, 0.8291], ["O", 0.9636, 0.2312, 0.814], ["Al", 0.7247, 0.3638, 0.8952], ["Y", 0.1395, 0.3735, 0.7501], ["O", 0.009, 0.1354, 0.7621], ["O", 0.9933, 0.0435, 0.8511], ["Y", 0.3631, 0.0781, 0.8861], ["O", 0.7094, 0.8524, 0.6368], ["O", 0.0036, 0.1799, 0.9166], ["O", 0.8166, 0.6505, 0.6349], ["Al", 0.1588, 0.1835, 0.9364], ["Al", 0.1491, 0.6813, 0.6519], ["N", 0.7393, 0.7659, 0.7336], ["Al", 0.888, 0.841, 0.8153], ["Al", 0.6467, 0.6568, 0.7679], ["N", 0.5864, 0.4654, 0.7516], ["N", 0.4027, 0.9044, 0.7026], ["Y", 0.5825, 0.7324, 0.8317], ["N", 0.4905, 0.9954, 0.9619]]}, "structure_after_r2scan": {"lattice_angstrom": [[9.228, 5.328, 0.0], [-9.228, 5.328, 0.0], [0.0, 0.0, 45.627]], "sites_fractional": [["Si", 0.9972, 0.4981, 0.6021], ["Si", 0.168, 0.8362, 0.5985], ["Si", 0.0033, 0.0019, 0.598], ["Si", 0.1637, 0.3307, 0.601], ["Si", 0.3347, 0.671, 0.6039], ["Si", 0.3369, 0.1699, 0.6015], ["Si", 0.4986, 0.5044, 0.6002], ["Si", 0.674, 0.8358, 0.6006], ["Si", 0.5036, 0.0019, 0.6041], ["Si", 0.6655, 0.3331, 0.5997], ["Si", 0.8303, 0.6642, 0.599], ["Si", 0.8359, 0.1673, 0.6015], ["C", 0.1671, 0.667, 0.588], ["C", 0.3369, 0.0017, 0.5871], ["C", 0.1695, 0.1677, 0.5864], ["C", 0.3306, 0.5022, 0.5878], ["C", 0.5035, 0.8348, 0.5893], ["C", 0.5009, 0.3368, 0.5871], ["C", 0.6668, 0.6682, 0.5861], ["C", 0.8364, 0.002, 0.5861], ["C", 0.6678, 0.167, 0.5879], ["C", 0.8325, 0.4985, 0.5864], ["C", 0.999, 0.8324, 0.5862], ["C", 0.9992, 0.334, 0.5873], ["Si", 0.1671, 0.6661, 0.546], ["Si", 0.3347, 0.0005, 0.5458], ["Si", 0.1676, 0.1671, 0.5453], ["Si", 0.3325, 0.5009, 0.5461], ["Si", 0.5001, 0.8334, 0.5466], ["Si", 0.4998, 0.3337, 0.5456], ["Si", 0.6663, 0.6669, 0.5451], ["Si", 0.8338, 0.0006, 0.5451], ["Si", 0.6667, 0.1663, 0.5461], ["Si", 0.8331, 0.499, 0.5453], ["Si", 0.9996, 0.833, 0.5449], ["Si", 0.9995, 0.3335, 0.5459], ["C", 0.1667, 0.5, 0.5318], ["C", 0.3333, 0.8333, 0.5318], ["C", 0.1667, 1.0, 0.5318], ["C", 0.3333, 0.3333, 0.5318], ["C", 0.5, 0.6667, 0.5318], ["C", 0.5, 0.1667, 0.5318], ["C", 0.6667, 0.5, 0.5318], ["C", 0.8333, 0.8333, 0.5318], ["C", 0.6667, 1.0, 0.5318], ["C", 0.8333, 0.3333, 0.5318], ["C", 0.0, 0.6667, 0.5318], ["C", 0.0, 0.1667, 0.5318], ["Si", 0.1667, 0.5, 0.4902], ["Si", 0.3333, 0.8333, 0.4902], ["Si", 0.1667, 1.0, 0.4902], ["Si", 0.3333, 0.3333, 0.4902], ["Si", 0.5, 0.6667, 0.4902], ["Si", 0.5, 0.1667, 0.4902], ["Si", 0.6667, 0.5, 0.4902], ["Si", 0.8333, 0.8333, 0.4902], ["Si", 0.6667, 1.0, 0.4902], ["Si", 0.8333, 0.3333, 0.4902], ["Si", 0.0, 0.6667, 0.4902], ["Si", 0.0, 0.1667, 0.4902], ["C", 0.1667, 0.6667, 0.4764], ["C", 0.3333, 0.0, 0.4764], ["C", 0.1667, 0.1667, 0.4764], ["C", 0.3333, 0.5, 0.4764], ["C", 0.5, 0.8333, 0.4764], ["C", 0.5, 0.3333, 0.4764], ["C", 0.6667, 0.6667, 0.4764], ["C", 0.8333, 0.0, 0.4764], ["C", 0.6667, 0.1667, 0.4764], ["C", 0.8333, 0.5, 0.4764], ["C", 0.0, 0.8333, 0.4764], ["C", 0.0, 0.3333, 0.4764], ["Si", 0.1667, 0.6667, 0.4351], ["Si", 0.3333, 0.0, 0.4351], ["Si", 0.1667, 0.1667, 0.4351], ["Si", 0.3333, 0.5, 0.4351], ["Si", 0.5, 0.8333, 0.4351], ["Si", 0.5, 0.3333, 0.4351], ["Si", 0.6667, 0.6667, 0.4351], ["Si", 0.8333, 0.0, 0.4351], ["Si", 0.6667, 0.1667, 0.4351], ["Si", 0.8333, 0.5, 0.4351], ["Si", 0.0, 0.8333, 0.4351], ["Si", 0.0, 0.3333, 0.4351], ["C", 1.0, 0.5, 0.4214], ["C", 0.1667, 0.8333, 0.4214], ["C", 0.0, 0.0, 0.4214], ["C", 0.1667, 0.3333, 0.4214], ["C", 0.3333, 0.6667, 0.4214], ["C", 0.3333, 0.1667, 0.4214], ["C", 0.5, 0.5, 0.4214], ["C", 0.6667, 0.8333, 0.4214], ["C", 0.5, 1.0, 0.4214], ["C", 0.6667, 0.3333, 0.4214], ["C", 0.8333, 0.6667, 0.4214], ["C", 0.8333, 0.1667, 0.4214], ["Si", 1.0, 0.5, 0.3799], ["Si", 0.1667, 0.8333, 0.3799], ["Si", 0.0, 0.0, 0.3799], ["Si", 0.1667, 0.3333, 0.3799], ["Si", 0.3333, 0.6667, 0.3799], ["Si", 0.3333, 0.1667, 0.3799], ["Si", 0.5, 0.5, 0.3799], ["Si", 0.6667, 0.8333, 0.3799], ["Si", 0.5, 1.0, 0.3799], ["Si", 0.6667, 0.3333, 0.3799], ["Si", 0.8333, 0.6667, 0.3799], ["Si", 0.8333, 0.1667, 0.3799], ["C", 0.1667, 0.6667, 0.3661], ["C", 0.3333, 0.0, 0.3661], ["C", 0.1667, 0.1667, 0.3661], ["C", 0.3333, 0.5, 0.3661], ["C", 0.5, 0.8333, 0.3661], ["C", 0.5, 0.3333, 0.3661], ["C", 0.6667, 0.6667, 0.3661], ["C", 0.8333, 0.0, 0.3661], ["C", 0.6667, 0.1667, 0.3661], ["C", 0.8333, 0.5, 0.3661], ["C", 0.0, 0.8333, 0.3661], ["C", 0.0, 0.3333, 0.3661], ["H", 0.1667, 0.6667, 0.3426], ["H", 0.3333, 0.0, 0.3426], ["H", 0.1667, 0.1667, 0.3426], ["H", 0.3333, 0.5, 0.3426], ["H", 0.5, 0.8333, 0.3426], ["H", 0.5, 0.3333, 0.3426], ["H", 0.6667, 0.6667, 0.3426], ["H", 0.8333, 0.0, 0.3426], ["H", 0.6667, 0.1667, 0.3426], ["H", 0.8333, 0.5, 0.3426], ["H", 0.0, 0.8333, 0.3426], ["H", 0.0, 0.3333, 0.3426], ["Si", 0.9994, 0.5017, 0.9995], ["Si", 0.1603, 0.8286, 0.0011], ["Si", 0.9982, 0.9997, 0.9984], ["Si", 0.1684, 0.3337, 0.9999], ["Si", 0.3338, 0.6668, 0.0006], ["Si", 0.3324, 0.1659, 0.0071], ["Si", 0.4963, 0.5015, 0.9989], ["Si", 0.6649, 0.8317, 0.9994], ["Si", 0.5, 0.9977, 0.9995], ["Si", 0.6682, 0.3277, 0.9978], ["Si", 0.8353, 0.6684, 0.9986], ["Si", 0.8291, 0.1616, 0.9986], ["C", 0.1671, 0.6665, 0.0142], ["C", 0.3317, 0.9977, 0.0136], ["C", 0.1653, 0.1658, 0.014], ["C", 0.3318, 0.4993, 0.0143], ["C", 0.4998, 0.8328, 0.0141], ["C", 0.5014, 0.3343, 0.0121], ["C", 0.6659, 0.6649, 0.0127], ["C", 0.8321, 0.9982, 0.0133], ["C", 0.6656, 0.164, 0.0138], ["C", 0.8304, 0.4986, 0.0127], ["C", 0.9983, 0.8337, 0.014], ["C", 0.9985, 0.331, 0.0121], ["Si", 0.1664, 0.6663, 0.0552], ["Si", 0.3331, 0.9992, 0.0559], ["Si", 0.1657, 0.1662, 0.0559], ["Si", 0.3331, 0.5004, 0.0552], ["Si", 0.5007, 0.8335, 0.0551], ["Si", 0.5011, 0.3343, 0.0552], ["Si", 0.6666, 0.6666, 0.0545], ["Si", 0.8326, 0.9992, 0.0546], ["Si", 0.6672, 0.1661, 0.0548], ["Si", 0.8326, 0.4995, 0.0543], ["Si", 0.9987, 0.8328, 0.055], ["Si", 0.9994, 0.3329, 0.0543], ["C", 0.1667, 0.5, 0.0689], ["C", 0.3333, 0.8333, 0.0689], ["C", 0.1667, 1.0, 0.0689], ["C", 0.3333, 0.3333, 0.0689], ["C", 0.5, 0.6667, 0.0689], ["C", 0.5, 0.1667, 0.0689], ["C", 0.6667, 0.5, 0.0689], ["C", 0.8333, 0.8333, 0.0689], ["C", 0.6667, 1.0, 0.0689], ["C", 0.8333, 0.3333, 0.0689], ["C", 0.0, 0.6667, 0.0689], ["C", 0.0, 0.1667, 0.0689], ["Si", 0.1667, 0.5, 0.1104], ["Si", 0.3333, 0.8333, 0.1104], ["Si", 0.1667, 1.0, 0.1104], ["Si", 0.3333, 0.3333, 0.1104], ["Si", 0.5, 0.6667, 0.1104], ["Si", 0.5, 0.1667, 0.1104], ["Si", 0.6667, 0.5, 0.1104], ["Si", 0.8333, 0.8333, 0.1104], ["Si", 0.6667, 1.0, 0.1104], ["Si", 0.8333, 0.3333, 0.1104], ["Si", 0.0, 0.6667, 0.1104], ["Si", 0.0, 0.1667, 0.1104], ["C", 0.1667, 0.6667, 0.1242], ["C", 0.3333, 0.0, 0.1242], ["C", 0.1667, 0.1667, 0.1242], ["C", 0.3333, 0.5, 0.1242], ["C", 0.5, 0.8333, 0.1242], ["C", 0.5, 0.3333, 0.1242], ["C", 0.6667, 0.6667, 0.1242], ["C", 0.8333, 0.0, 0.1242], ["C", 0.6667, 0.1667, 0.1242], ["C", 0.8333, 0.5, 0.1242], ["C", 0.0, 0.8333, 0.1242], ["C", 0.0, 0.3333, 0.1242], ["Si", 0.1667, 0.6667, 0.1656], ["Si", 0.3333, 0.0, 0.1656], ["Si", 0.1667, 0.1667, 0.1656], ["Si", 0.3333, 0.5, 0.1656], ["Si", 0.5, 0.8333, 0.1656], ["Si", 0.5, 0.3333, 0.1656], ["Si", 0.6667, 0.6667, 0.1656], ["Si", 0.8333, 0.0, 0.1656], ["Si", 0.6667, 0.1667, 0.1656], ["Si", 0.8333, 0.5, 0.1656], ["Si", 0.0, 0.8333, 0.1656], ["Si", 0.0, 0.3333, 0.1656], ["C", 1.0, 0.5, 0.1792], ["C", 0.1667, 0.8333, 0.1792], ["C", 0.0, 0.0, 0.1792], ["C", 0.1667, 0.3333, 0.1792], ["C", 0.3333, 0.6667, 0.1792], ["C", 0.3333, 0.1667, 0.1792], ["C", 0.5, 0.5, 0.1792], ["C", 0.6667, 0.8333, 0.1792], ["C", 0.5, 1.0, 0.1792], ["C", 0.6667, 0.3333, 0.1792], ["C", 0.8333, 0.6667, 0.1792], ["C", 0.8333, 0.1667, 0.1792], ["Si", 1.0, 0.5, 0.2207], ["Si", 0.1667, 0.8333, 0.2207], ["Si", 0.0, 0.0, 0.2207], ["Si", 0.1667, 0.3333, 0.2207], ["Si", 0.3333, 0.6667, 0.2207], ["Si", 0.3333, 0.1667, 0.2207], ["Si", 0.5, 0.5, 0.2207], ["Si", 0.6667, 0.8333, 0.2207], ["Si", 0.5, 1.0, 0.2207], ["Si", 0.6667, 0.3333, 0.2207], ["Si", 0.8333, 0.6667, 0.2207], ["Si", 0.8333, 0.1667, 0.2207], ["C", 0.1667, 0.6667, 0.2346], ["C", 0.3333, 0.0, 0.2346], ["C", 0.1667, 0.1667, 0.2346], ["C", 0.3333, 0.5, 0.2346], ["C", 0.5, 0.8333, 0.2346], ["C", 0.5, 0.3333, 0.2346], ["C", 0.6667, 0.6667, 0.2346], ["C", 0.8333, 0.0, 0.2346], ["C", 0.6667, 0.1667, 0.2346], ["C", 0.8333, 0.5, 0.2346], ["C", 0.0, 0.8333, 0.2346], ["C", 0.0, 0.3333, 0.2346], ["H", 0.1667, 0.6667, 0.258], ["H", 0.3333, 0.0, 0.258], ["H", 0.1667, 0.1667, 0.258], ["H", 0.3333, 0.5, 0.258], ["H", 0.5, 0.8333, 0.258], ["H", 0.5, 0.3333, 0.258], ["H", 0.6667, 0.6667, 0.258], ["H", 0.8333, 0.0, 0.258], ["H", 0.6667, 0.1667, 0.258], ["H", 0.8333, 0.5, 0.258], ["H", 0.0, 0.8333, 0.258], ["H", 0.0, 0.3333, 0.258], ["N", 0.865, 0.8583, 0.9145], ["Al", 0.6485, 0.0355, 0.8844], ["Y", 0.6592, 0.6464, 0.6682], ["O", 0.0431, 0.9104, 0.7959], ["Al", 0.5482, 0.4134, 0.8675], ["O", 0.295, 0.351, 0.9163], ["N", 0.7234, 0.6405, 0.8049], ["Y", 0.0979, 0.7416, 0.7758], ["O", 0.5213, 0.2068, 0.6952], ["N", 0.9886, 0.5111, 0.6398], ["N", 0.2257, 0.0397, 0.9264], ["O", 0.174, 0.8939, 0.74], ["O", 0.8721, 0.9869, 0.6896], ["Al", 0.0298, 0.337, 0.9026], ["Al", 0.3508, 0.8635, 0.8322], ["Y", 0.1326, 0.1453, 0.8065], ["Al", 0.8199, 0.4971, 0.6527], ["O", 0.5111, 0.6934, 0.7777], ["Al", 0.8714, 0.8786, 0.8757], ["Y", 0.7964, 0.1002, 0.772], ["N", 0.3422, 0.6832, 0.8299], ["Al", 0.849, 0.064, 0.8387], ["O", 0.3638, 0.853, 0.9146], ["O", 0.3481, 0.667, 0.9648], ["O", 0.8937, 0.3159, 0.7499], ["O", 0.843, 0.1498, 0.6369], ["O", 0.0352, 0.7147, 0.913], ["Al", 0.3122, 0.9399, 0.9432], ["O", 0.3727, 0.2008, 0.7941], ["N", 0.285, 0.254, 0.7348], ["Al", 0.4551, 0.0985, 0.7851], ["Al", 0.8505, 0.0088, 0.9368], ["Al", 0.2199, 0.8708, 0.7045], ["O", 0.8489, 0.6901, 0.9628], ["O", 0.4967, 0.5231, 0.6356], ["O", 0.8065, 0.1402, 0.9626], ["N", 0.5108, 0.0129, 0.642], ["N", 0.8937, 0.7364, 0.8533], ["N", 0.3242, 0.6836, 0.6431], ["Al", 0.8042, 0.5598, 0.8314], ["Al", 0.7169, 0.8894, 0.7117], ["Al", 0.4664, 0.3337, 0.7157], ["N", 0.6841, 0.3782, 0.8505], ["O", 0.782, 0.1649, 0.858], ["O", 0.5093, 0.0092, 0.8517], ["Al", 0.5042, 0.1753, 0.6556], ["Y", 0.0847, 0.0311, 0.7288], ["Al", 0.3299, 0.5991, 0.7913], ["Y", 0.3827, 0.6991, 0.728], ["N", 0.7866, 0.5309, 0.69], ["O", 0.536, 0.1482, 0.751], ["N", 0.9064, 0.5933, 0.7475], ["Y", 0.2965, 0.6655, 0.8847], ["N", 0.8895, 0.3821, 0.9089], ["O", 0.4851, 0.5067, 0.9632], ["O", 0.1449, 0.3729, 0.8691], ["Al", 0.0136, 0.546, 0.9283], ["Y", 0.757, 0.4005, 0.7723], ["O", 0.1925, 0.3332, 0.9643], ["O", 0.1585, 0.8398, 0.6356], ["Al", 0.0452, 0.727, 0.873], ["O", 0.6623, 0.3029, 0.9627], ["O", 0.2258, 0.8589, 0.8597], ["O", 0.9237, 0.5245, 0.8095], ["O", 0.466, 0.6649, 0.9183], ["Al", 0.5023, 0.8294, 0.9406], ["O", 0.6738, 0.9801, 0.9197], ["Al", 0.1715, 0.0071, 0.6506], ["Y", 0.3013, 0.4634, 0.666], ["Al", 0.4624, 0.8541, 0.6652], ["Al", 0.3004, 0.3657, 0.8783], ["O", 0.6574, 0.8303, 0.9631], ["N", 0.0047, 0.0142, 0.9614], ["O", 0.368, 0.2545, 0.8655], ["N", 0.2132, 0.6125, 0.7636], ["O", 0.4772, 0.4685, 0.6921], ["O", 0.6685, 0.0074, 0.7295], ["Al", 0.3905, 0.3394, 0.7696], ["Al", 0.7683, 0.6006, 0.7253], ["O", 0.2049, 0.4944, 0.7075], ["Y", 0.9726, 0.502, 0.7124], ["O", 0.1683, 0.5113, 0.9202], ["O", 0.6414, 0.1717, 0.8015], ["O", 0.0097, 0.9999, 0.6354], ["O", 0.1562, 0.3188, 0.6361], ["Al", 0.5374, 0.0684, 0.7181], ["N", 0.5911, 0.1613, 0.903], ["N", 0.2744, 0.4003, 0.7912], ["O", 0.1227, 0.6987, 0.6889], ["O", 0.1567, 0.8323, 0.9652], ["O", 0.7781, 0.9266, 0.8095], ["O", 0.0058, 0.5201, 0.9652], ["O", 0.6631, 0.3348, 0.6372], ["O", 0.6429, 0.466, 0.9015], ["Al", 0.3246, 0.5037, 0.9418], ["O", 0.1602, 0.9804, 0.6875], ["O", 0.3414, 0.9228, 0.7975], ["O", 0.7099, 0.9001, 0.8646], ["N", 0.3394, 0.1631, 0.639], ["O", 0.467, 0.5246, 0.8633], ["O", 0.5633, 0.7847, 0.6872], ["O", 0.073, 0.5821, 0.865], ["Al", 0.0153, 0.8589, 0.9385], ["Y", 0.6685, 0.6434, 0.9307], ["Al", 0.6526, 0.1971, 0.8394], ["Al", 0.8589, 0.0099, 0.652], ["Al", 0.6551, 0.1521, 0.9423], ["Y", 0.0703, 0.45, 0.8292], ["O", 0.9559, 0.2156, 0.814], ["Al", 0.7228, 0.3534, 0.8951], ["Y", 0.1352, 0.3622, 0.7493], ["O", 0.0044, 0.1233, 0.7622], ["O", 0.9862, 0.0252, 0.85], ["Y", 0.3596, 0.0644, 0.8863], ["O", 0.708, 0.8471, 0.6366], ["O", 0.0017, 0.1699, 0.9166], ["O", 0.8148, 0.6456, 0.6348], ["Al", 0.157, 0.1751, 0.9367], ["Al", 0.148, 0.676, 0.6517], ["N", 0.7342, 0.7529, 0.7332], ["Al", 0.8826, 0.8269, 0.8154], ["Al", 0.6431, 0.6442, 0.7678], ["N", 0.5806, 0.4534, 0.751], ["N", 0.4004, 0.8954, 0.7019], ["Y", 0.5757, 0.7169, 0.8313], ["N", 0.4887, 0.9883, 0.9618]]}, "definitions": "The barrier for holes is the channel's valence edge less the insulator's, and that for electrons is the insulator's conduction edge less the channel's. By our own rule, the glass's valence edge passes over one filled level for every 20 anions, which in oxides usually puts it 0.2 to 0.7 eV under the highest, and with nitrogen can put it further. Its conduction edge passes over up to as many empty levels that are spread over fewer than ten atoms.", "run_times": ["r²SCAN and HSE06 on the channel's crystal (8 atoms): 8 s on 16 vCPUs (Intel Xeon).", "melt, quench and vibrations of the glass with PET-MAD, 6 runs (122 atoms): 3,334 to 5,099 s each on 4 vCPUs (AMD EPYC).", "r²SCAN relaxation of the glass in the DFT code, 6 runs (122 atoms): 118 to 398 s each on 16 vCPUs (AMD EPYC, Intel Xeon).", "levels of the glass in the DFT code, once with HSE06 and twice with dielectric-dependent PBE0, 6 runs (122 atoms): 185 to 794 s each on 16 vCPUs (AMD EPYC, Intel Xeon).", "melt and quench of the insulator on the channel with PET-MAD, 10 runs (294 atoms): 912 to 1,778 s each on 16 vCPUs (AMD EPYC, Intel Xeon).", "r²SCAN relaxation of the stack in the DFT code, 10 runs (390 atoms): 151 to 631 s each on 16 vCPUs (AMD EPYC, Intel Xeon)."]}